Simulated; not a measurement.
{"material": "amorphous SiO₂/largely crystalline HfO₂ with an oxide layer of 50% Al and 50% Mg, at 3.6×10¹⁴ cations/cm²", "family": "thinner and thicker dipole layers between amorphous silica and largely crystalline hafnia", "design": {"dopant": "Mg", "codopant": "Al", "share": 50, "cations": 4}, "added_cations_1e14_per_cm2": {"Al": 1.81, "Mg": 1.81}, "method": "Learned potentials made this structure. NEP89 quenched the two films, and PET-MAD relaxed them, and then, with every mass set to 25 u, melted the middle of the stack at 5000 K, held it at 3200 K for 4.5 ps, cooled it to 1400 K in 9 ps and then to 100 K, and relaxed it. r²SCAN at 500 eV (PAW, Γ point, dipole correction) then relaxed it for up to 12 steps, towards 0.12 eV/Å. Atoms tagged 0 stayed where the potentials put them, and those tagged 2 moved as one body. The undoped stacks' and crystalline oxides' values were calculated beforehand in the DFT code, with the same PAW files. A threshold shift is the vacuum step of a blank, which is the same stack with a layer of HfO₂, less this stack's. The blank's layer has as many cations as this one. What HSE06 adds to the blank is taken from a blank with eight. No cell was tested for whether bonds still join the silica to the hafnia.", "check_against_measurements": "At this dose the method failed its check. With La, Al and Y, mean shifts from the blank were 0.165 V off, where predicting no shift gives 0.166, though the three came out in the measured order. From the stack with no layer, which wasn't the check's zero, they were 0.05 V off. The measured values were interpolated or scaled from other doses, and the other elements and quantities are unchecked at this one. Measured with Al alone, in other stacks: +40 mV for each 10¹⁴/cm² (Suarez-Segovia et al., IEEE Electron Device Letters), and +0.12 V for 0.56 nm of its oxide (Zheng et al., IEEE Transactions on Electron Devices, 2022). Measured with Mg alone, in other stacks: −0.2 V (Ritzenthaler et al., ICICDT 2015) and −0.5 V (Sato et al., VLSI Symposium 2008), both at unknown doses.", "limits": "There is no silicon channel, gate metal or fixed charge, and the layer was put at the interface by hand. The potentials have no explicit long-range electrostatics. PET-MAD's energies favour large dipoles more than r²SCAN's do, so it probably exaggerates differences between layers. The slab's free faces can set its gap. The melt's height is fixed by an assumed volume for each oxide, which the added thickness mostly repeats.", "note": "This is one small glass. Its step scatters from glass to glass by 0.6 to 1.2 V, depending on the layer, so only the mean of many is a prediction. A state's shares are as the DFT code divides it among the atoms, and another division would give other shares.", "zero_of_the_shifts": "The blank only adds HfO₂ to HfO₂, which should shift nothing, yet its vacuum step lies 0.21 ± 0.05 V from that of the stack with no layer, for an unknown cause. So the zero of these shifts is unsure by about that much, and those from the blank were mostly more negative than the measured ones. This layer's mean shift is negative from the blank and positive from the stack with no layer, so the calculation doesn't show which way it moves a threshold.", "threshold_shift_of_all_cells_V": {"mean": -0.054, "standard_error": 0.075, "cells": 126, "mean_from_the_stack_with_no_layer": 0.156}, "r2SCAN": {"vacuum_step_hafnia_less_silica_eV": -1.073, "slab_gap_eV": 4.511, "highest_filled_state_shares": {"O": 0.95, "Si": 0.01, "Hf": 0.0, "Al": 0.04, "Mg": 0.0}, "lowest_empty_state_shares": {"O": 0.41, "Si": 0.0, "Hf": 0.59, "Al": 0.0, "Mg": 0.0}, "threshold_shift_V": -0.806, "largest_force_left_eV_per_angstrom": 1.981, "dopants": {"Al": {"effective_coordination_number": 3.84, "oxygen_bond_angstrom": 1.741, "share_of_its_oxygens_on_Si": 0.86, "share_of_its_oxygens_on_Hf": 0.29}, "Mg": {"effective_coordination_number": 4.61, "oxygen_bond_angstrom": 2.045, "share_of_its_oxygens_on_Si": 0.56, "share_of_its_oxygens_on_Hf": 0.67}}, "Si_O_Si_bridges": 43, "oxygens_on_one_Si": 10, "O_O_bonds": 0}, "structure_from_the_learned_potentials": {"cell_angstrom": [10.5, 10.5, 28.0], "elements": "O Si Si O O Si Si O O Si O O O O O O Si Si O O O O O Si O O O O O Si O O Si Si Si O O O O O Si O Si O O Si O Si O O O O O O Si Si Si O Si O Si O O O O O Si Si Si O O O O O Hf O O O O O Hf O Hf O Hf O O O O Hf O O O O O Hf O Hf Hf O Hf O O Hf Hf O O O O Hf O O Hf O O Hf Hf O Hf Hf O Hf Hf O O O Hf O O O O Hf O Hf O O Hf Hf O O O O O O Al Mg O O Al O O O Mg", "tags": "100010010110110111110011000011111010011100101100100110011100101100100111222212212121221211222221122221211212112212211212111111212112211222111111111111111", "positions_angstrom": [[0.351, 4.812, 9.873], [0.858, 0.258, 6.865], [0.683, 7.931, 6.517], [0.767, 7.976, 8.147], [9.343, 5.088, 11.945], [5.648, 7.048, 6.772], [1.409, 3.101, 6.93], [3.99, 6.34, 12.886], [6.904, 7.275, 5.719], [2.604, 2.017, 12.155], [0.112, 9.404, 12.378], [8.52, 2.298, 8.393], [3.861, 1.672, 11.191], [5.762, 2.464, 12.648], [2.857, 6.079, 8.237], [5.692, 10.406, 12.043], [2.507, 6.98, 12.589], [5.458, 1.446, 11.487], [10.029, 7.272, 10.989], [1.94, 9.274, 10.496], [10.346, 3.455, 6.672], [1.143, 9.414, 5.983], [2.892, 2.9, 13.507], [9.578, 8.801, 11.272], [4.306, 6.373, 6.116], [8.108, 4.556, 7.171], [7.948, 8.412, 7.804], [8.141, 2.042, 5.919], [8.097, 9.149, 11.759], [7.608, 2.563, 9.746], [8.555, 2.6, 11.048], [2.271, 6.674, 11.002], [5.302, 6.349, 11.824], [8.178, 8.204, 6.183], [6.528, 9.18, 11.39], [1.36, 10.481, 8.388], [1.685, 6.778, 5.989], [1.398, 2.649, 11.245], [6.362, 9.28, 9.795], [2.637, 8.601, 12.878], [8.206, 0.493, 6.473], [6.148, 6.028, 7.92], [0.48, 6.531, 15.023], [6.993, 0.261, 7.568], [1.566, 6.425, 13.757], [1.669, 9.637, 12.059], [1.627, 2.932, 8.517], [8.802, 3.104, 6.996], [9.924, 9.51, 9.855], [5.395, 8.51, 7.501], [6.852, 3.969, 9.422], [8.439, 4.612, 18.618], [4.712, 6.231, 10.311], [9.749, 0.4, 6.987], [2.838, 5.842, 6.643], [1.5, 3.656, 9.951], [9.664, 5.752, 10.542], [6.224, 5.22, 12.419], [6.639, 9.308, 8.236], [1.596, 1.596, 6.297], [3.816, 2.886, 14.868], [2.412, 4.269, 6.357], [5.924, 7.815, 11.965], [6.361, 1.573, 10.135], [9.667, 7.594, 5.994], [8.064, 9.692, 5.478], [3.194, 5.892, 9.843], [0.899, 9.18, 9.238], [7.376, 5.182, 8.488], [8.478, 5.934, 9.43], [10.378, 5.053, 15.172], [2.948, 4.345, 10.185], [4.597, 6.476, 20.71], [4.266, 8.225, 22.521], [3.118, 9.976, 22.095], [7.075, 4.726, 22.475], [8.518, 8.26, 18.601], [9.52, 8.228, 22.519], [7.118, 9.979, 20.516], [4.902, 4.192, 14.723], [0.454, 1.226, 20.989], [1.136, 6.812, 16.56], [5.711, 4.725, 20.997], [8.517, 1.19, 18.771], [3.121, 2.975, 22.093], [1.823, 4.731, 22.471], [0.722, 4.785, 18.661], [7.124, 6.47, 20.514], [7.888, 3.544, 13.9], [7.392, 9.934, 18.416], [4.594, 2.976, 20.702], [4.592, 9.978, 20.711], [9.845, 6.479, 20.706], [1.822, 1.226, 22.461], [9.519, 4.731, 22.522], [2.121, 9.938, 18.328], [3.264, 4.666, 18.589], [8.374, 6.476, 22.099], [5.709, 1.228, 21.0], [9.517, 1.222, 22.517], [8.372, 2.977, 22.104], [0.692, 2.819, 16.9], [1.869, 2.98, 20.509], [2.046, 2.988, 18.342], [4.812, 4.692, 17.276], [7.124, 2.976, 20.517], [3.49, 9.94, 16.701], [9.845, 2.98, 20.713], [0.745, 1.219, 18.894], [9.92, 1.179, 17.313], [9.838, 9.976, 20.7], [7.078, 8.225, 22.467], [9.85, 4.502, 17.041], [1.869, 9.973, 20.508], [1.873, 6.475, 20.509], [7.35, 2.904, 18.425], [7.483, 6.46, 18.396], [4.263, 1.23, 22.521], [4.793, 8.207, 17.08], [3.121, 6.475, 22.097], [3.28, 8.176, 18.498], [4.794, 1.108, 17.156], [2.153, 6.476, 18.285], [6.097, 6.349, 16.854], [3.307, 3.234, 16.398], [2.133, 0.544, 12.714], [0.46, 4.73, 20.994], [4.722, 8.234, 15.051], [1.825, 8.228, 22.466], [5.863, 2.91, 17.004], [0.756, 8.195, 18.764], [8.372, 9.975, 22.098], [7.075, 1.23, 22.476], [9.949, 8.323, 17.028], [6.013, 8.19, 18.82], [4.265, 4.722, 22.516], [0.458, 8.229, 20.991], [5.707, 8.227, 20.997], [10.077, 7.857, 15.001], [5.973, 1.181, 18.878], [5.97, 4.712, 18.9], [9.035, 6.426, 17.068], [4.388, 1.361, 15.027], [3.646, 6.312, 16.673], [8.682, 3.624, 12.424], [3.851, 9.902, 14.655], [8.756, 10.04, 16.813], [0.757, 10.069, 16.888], [6.248, 3.849, 13.527], [8.693, 2.818, 16.827], [3.24, 1.304, 18.43], [5.992, 9.982, 16.935], [4.488, 6.356, 14.824]]}, "structure_after_r2SCAN": {"cell_angstrom": [10.5, 10.5, 28.0], "elements": "O Si Si O O Si Si O O Si O O O O O O Si Si O O O O O Si O O O O O Si O O Si Si Si O O O O O Si O Si O O Si O Si O O O O O O Si Si Si O Si O Si O O O O O Si Si Si O O O O O Hf O O O O O Hf O Hf O Hf O O O O Hf O O O O O Hf O Hf Hf O Hf O O Hf Hf O O O O Hf O O Hf O O Hf Hf O Hf Hf O Hf Hf O O O Hf O O O O Hf O Hf O O Hf Hf O O O O O O Al Mg O O Al O O O Mg", "tags": "100010010110110111110011000011111010011100101100100110011100101100100111222212212121221211222221122221211212112212211212111111212112211222111111111111111", "positions_angstrom": [[0.242, 4.684, 10.03], [0.858, 0.258, 6.865], [0.683, 7.931, 6.517], [0.767, 7.976, 8.147], [9.066, 5.316, 12.008], [5.648, 7.048, 6.772], [1.409, 3.101, 6.93], [3.905, 6.056, 12.672], [6.904, 7.275, 5.719], [2.624, 1.715, 11.864], [0.053, 9.304, 12.392], [8.52, 2.298, 8.393], [3.87, 1.361, 10.876], [5.571, 2.335, 12.441], [2.857, 6.079, 8.237], [5.69, 10.26, 12.001], [2.462, 6.708, 12.37], [5.462, 1.254, 11.308], [10.136, 7.248, 10.854], [1.928, 9.18, 10.488], [10.346, 3.455, 6.672], [1.143, 9.414, 5.983], [2.906, 2.634, 13.17], [9.572, 8.72, 11.226], [4.306, 6.373, 6.116], [8.108, 4.556, 7.171], [7.948, 8.412, 7.804], [8.141, 2.042, 5.919], [8.07, 8.933, 11.729], [7.745, 2.638, 9.852], [8.666, 2.853, 11.168], [2.364, 6.711, 10.759], [5.28, 6.168, 11.748], [8.178, 8.204, 6.183], [6.513, 9.028, 11.348], [1.36, 10.481, 8.388], [1.685, 6.778, 5.989], [1.363, 2.37, 11.078], [6.346, 9.249, 9.777], [2.491, 8.292, 12.883], [8.206, 0.493, 6.473], [6.148, 6.028, 7.92], [0.277, 5.666, 14.309], [6.993, 0.261, 7.568], [1.401, 5.802, 13.134], [1.612, 9.419, 12.05], [1.627, 2.932, 8.517], [8.802, 3.104, 6.996], [9.924, 9.535, 9.867], [5.395, 8.51, 7.501], [6.852, 3.969, 9.422], [8.406, 3.869, 17.952], [4.804, 5.915, 10.223], [9.749, 0.4, 6.987], [2.838, 5.842, 6.643], [1.42, 3.569, 9.97], [9.582, 5.737, 10.569], [6.156, 5.191, 12.654], [6.639, 9.308, 8.236], [1.596, 1.596, 6.297], [3.854, 2.315, 14.436], [2.412, 4.269, 6.357], [5.821, 7.669, 11.818], [6.585, 1.497, 10.157], [9.667, 7.594, 5.994], [8.064, 9.692, 5.478], [3.246, 5.759, 9.773], [0.899, 9.18, 9.238], [7.376, 5.182, 8.488], [8.47, 5.964, 9.397], [10.104, 4.17, 14.109], [2.857, 4.27, 10.238], [4.516, 5.702, 20.078], [4.186, 7.451, 21.888], [3.038, 9.201, 21.462], [6.995, 3.952, 21.842], [8.412, 7.476, 17.945], [9.439, 7.454, 21.886], [7.038, 9.205, 19.883], [4.875, 3.664, 14.508], [0.374, 0.452, 20.356], [0.869, 5.503, 15.882], [5.63, 3.951, 20.364], [8.448, 0.419, 18.122], [3.04, 2.201, 21.46], [1.743, 3.957, 21.838], [0.598, 3.988, 18.075], [7.044, 5.696, 19.881], [7.813, 3.256, 13.882], [7.308, 9.191, 17.793], [4.514, 2.202, 20.069], [4.512, 9.204, 20.078], [9.765, 5.705, 20.073], [1.741, 0.452, 21.828], [9.438, 3.957, 21.889], [2.002, 9.218, 17.703], [3.142, 3.955, 18.045], [8.294, 5.702, 21.466], [5.629, 0.454, 20.367], [9.436, 0.447, 21.884], [8.292, 2.203, 21.471], [0.609, 2.096, 16.232], [1.788, 2.206, 19.876], [1.938, 2.258, 17.726], [4.681, 4.006, 16.735], [7.044, 2.202, 19.884], [3.39, 9.261, 16.13], [9.764, 2.206, 20.08], [0.638, 0.461, 18.236], [9.834, 0.426, 16.65], [9.758, 9.202, 20.068], [6.997, 7.451, 21.834], [9.763, 3.79, 16.391], [1.788, 9.199, 19.875], [1.793, 5.701, 19.876], [7.296, 2.152, 17.802], [7.372, 5.693, 17.742], [4.183, 0.456, 21.888], [4.65, 7.549, 16.565], [3.04, 5.701, 21.464], [3.108, 7.474, 17.94], [4.691, 0.426, 16.63], [2.018, 5.709, 17.653], [5.998, 5.625, 16.198], [3.24, 2.508, 15.952], [2.205, 0.302, 12.583], [0.379, 3.956, 20.361], [4.805, 7.65, 14.582], [1.745, 7.454, 21.833], [5.771, 2.196, 16.471], [0.622, 7.355, 18.04], [8.292, 9.201, 21.464], [6.994, 0.456, 21.843], [9.799, 7.569, 16.379], [5.922, 7.43, 18.201], [4.185, 3.947, 21.883], [0.378, 7.455, 20.358], [5.626, 7.453, 20.364], [10.004, 7.069, 14.4], [5.916, 0.441, 18.286], [5.936, 4.008, 18.279], [8.836, 5.651, 16.313], [4.365, 0.77, 14.506], [3.546, 5.695, 16.167], [9.037, 3.757, 12.76], [3.925, 9.296, 14.129], [8.65, 9.265, 16.175], [0.648, 9.276, 16.242], [6.273, 3.563, 13.338], [8.63, 2.063, 16.216], [3.131, 0.564, 17.888], [5.89, 9.313, 16.372], [4.95, 5.758, 14.406]]}, "run_times": ["melt and quench of 2 cells with the learned potential PET-MAD, 64 runs (153 atoms): 1,910 to 5,342 s each on 4 vCPUs (AMD EPYC, Intel Xeon).", "r²SCAN relaxation, 128 runs (153 atoms): 105 to 599 s each on 16 vCPUs (AMD EPYC, Intel Xeon).", "HSE06 single point, 3 runs (153 atoms): 315 to 392 s each on 16 vCPUs (AMD EPYC)."]}